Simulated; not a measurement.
{"material": "amorphous Tm₂O₃ on monolayer MoS₂", "family": "amorphous insulators on monolayer channels", "design": {"channel": "MoS2", "host": "Tm", "guest": null, "share": 0.3, "nitrogen": 0}, "what": "one periodic stack of partly crystallised Tm₂O₃ and monolayer MoS₂, with two interfaces", "formula": "Mo12Tm44H8O70S24", "method": "A stack is periodic, with one perfect trigonal prismatic sheet of 12 formula units between the two faces of a film of the insulator. The film was melted and quenched alone by the learned potential PET-MAD, with every mass set to 25 u, and four hydrogens on each face, which extra anions balance (two H₂O in an oxide). Restraints kept it within 21 Å, the anions apart, and each hydrogen on an anion near its face. That potential, with D3's dispersion, laid the sheet on the film and set the stack's height. Then r²SCAN+rVV10 relaxed its atoms for up to about eight steps at Γ, and r²SCAN at one other k-point lined up the sheet and the film's middle by the potentials at their atoms. The insulator's edges are medians over 6 cells of the glass alone, which PET-MAD quenched and r²SCAN relaxed. They are from PBE0 with 1/ε∞ of exact exchange, in one snapshot of PET-MAD's zero-point and 300 K vibrations. The sheet is cut from the 2H crystal, as r²SCAN+rVV10 relaxes that. Its edges are the free sheet's in HSE06, each moved as spin–orbit coupling moves r²SCAN's. The code is our DFT code, but for the crystal, the spin–orbit shifts and the glass's ε∞, which are VASP's.", "check_against_measurements": {"summary": "This method failed its check, against 20 barriers for holes by photoemission on MoS₂ and WS₂ of one or more layers. A change of insulator was 1.31 eV off (root mean square), where 0.5 was allowed and predicting no change gives 1.28. The values were 1.0 eV off, and the worst, one each of TiO₂ and ZnO, 2.5 eV. Three changes of channel on silica were 0.95 eV off, against 0.57. Six conduction edges by internal photoemission were from 0.4 eV too low to 1.4 eV too high. These figures are from before hydrogen was tethered to the anions in the melt. The channel's gap, which the barrier for electrons subtracts, is unchecked, as are the density, the permittivity and the bonds.", "properties": {}}, "known_limit": "Where our DFT code holds a lanthanide's 4f shell in the core, it uses pslibrary's PAW files with an added f projector. That projector was set by agreement with VASP, so a repeat in VASP isn't wholly independent.", "caveats": ["The barriers rest on the dipoles of the film's faces, which the potential and the assumed amount of hydrogen set, and the standard errors leave that out. The potential feels no long-range field, and nothing keeps a film unpolarised. So a stack's barriers are for the film's middle, between faces whose own can differ by 2 eV. An insulator that is grown on a sheet may meet it quite differently, and its screening of the sheet's gap isn't included.", "A stack has a gap if r²SCAN gives it over 0.3 eV at its one k-point. The others are averaged in, and the mean is unsound if they are the majority.", "The learned potential treated Tm as Lu. DFT has Tm with its 4f shell in the core, so the edges leave out any 4f levels.", "By our own rule, a cell is partly crystallised if its cations' strongest Bragg peak is over half a perfect crystal's. Glassy ones have 0.15 to 0.4 of it, and some lie between.", "The hybrid's gaps of these glasses can miss those of real films by about 2 eV either way. Silica's is 9.9 eV against a measured 8.9 (Afanas'ev and Stesmans, 2000).", "The quick quench leaves defects in some films, such as molecules of water, or silicon with under four anions."], "this_stack": {"electron_barrier_ev": 3.117, "hole_barrier_ev": 0.45, "r2scan_gap_at_one_k_point_ev": 1.019}, "mean_of_all_stacks": {"electron_barrier_ev": 3.193, "hole_barrier_ev": 0.374, "percent_with_a_gap": 100.0}, "partly_crystallised": true, "strongest_bragg_peak_of_the_cations": 0.587, "closest_pair_across_without_hydrogen": {"atoms": "S–O", "angstrom": 2.83}, "hydrogens_on_no_anion": 0, "oxygens_with_two_or_more_hydrogens": 0, "quench_ps": 14.7, "structure_from_learned_potential": {"lattice_angstrom": [[11.0, 0.0, 0.0], [-5.5, 9.526, 0.0], [0.0, 0.0, 25.534]], "sites_fractional": [["Mo", 0.1743, 0.6862, 0.0627], ["S", 0.8383, 0.3502, 0.0029], ["S", 0.8392, 0.3532, 0.1242], ["Mo", 0.338, 0.018, 0.0637], ["S", 0.0051, 0.6854, 0.002], ["S", 0.0069, 0.6898, 0.1205], ["Mo", 0.1729, 0.185, 0.0631], ["S", 0.8362, 0.8518, 0.0022], ["S", 0.8384, 0.8521, 0.1245], ["Mo", 0.3387, 0.5191, 0.0638], ["S", 0.0047, 0.1846, 0.0029], ["S", 0.0058, 0.1824, 0.1237], ["Mo", 0.5053, 0.8522, 0.064], ["S", 0.1719, 0.5171, 0.0028], ["S", 0.1718, 0.5201, 0.125], ["Mo", 0.5052, 0.3527, 0.0642], ["S", 0.1726, 0.0189, 0.0023], ["S", 0.1713, 0.0183, 0.124], ["Mo", 0.6714, 0.6848, 0.0639], ["S", 0.34, 0.3535, 0.0029], ["S", 0.3381, 0.3535, 0.1242], ["Mo", 0.8372, 0.017, 0.0637], ["S", 0.5049, 0.6854, 0.003], ["S", 0.5047, 0.6856, 0.1246], ["Mo", 0.6711, 0.1842, 0.0642], ["S", 0.3404, 0.8529, 0.0024], ["S", 0.3382, 0.8519, 0.1246], ["Mo", 0.8367, 0.5178, 0.0628], ["S", 0.5053, 0.1859, 0.0034], ["S", 0.5032, 0.1848, 0.1251], ["Mo", 0.0043, 0.8548, 0.0623], ["S", 0.6701, 0.5176, 0.0027], ["S", 0.6728, 0.519, 0.1253], ["Mo", 0.0057, 0.3511, 0.0642], ["S", 0.6712, 0.0184, 0.0031], ["S", 0.6722, 0.0185, 0.1249], ["Tm", 0.5114, 0.6611, 0.7949], ["Tm", 0.4575, 0.5371, 0.4895], ["O", 0.9214, 0.4145, 0.3076], ["O", 0.2373, 0.7571, 0.4623], ["O", 0.2248, 0.4289, 0.2877], ["O", 0.705, 0.9821, 0.2508], ["O", 0.1479, 0.5221, 0.6604], ["O", 0.9812, 0.9456, 0.6509], ["O", 0.2926, 0.2872, 0.4058], ["Tm", 0.5415, 0.0733, 0.3916], ["O", 0.7969, 0.5476, 0.5634], ["O", 0.3185, 0.0588, 0.6485], ["O", 0.8593, 0.2958, 0.6016], ["Tm", 0.9557, 0.3293, 0.6739], ["O", 0.5781, 0.4214, 0.2938], ["Tm", 0.7939, 0.502, 0.2883], ["O", 0.5983, 0.1248, 0.4702], ["O", 0.7486, 0.1707, 0.361], ["O", 0.3263, 0.2701, 0.2449], ["Tm", 0.8892, 0.7586, 0.3832], ["Tm", 0.1137, 0.1991, 0.4754], ["O", 0.3582, 0.9604, 0.5403], ["Tm", 0.8704, 0.0704, 0.3863], ["O", 0.962, 0.5983, 0.2275], ["O", 0.5509, 0.3477, 0.6791], ["O", 0.4765, 0.8268, 0.7666], ["O", 0.4498, 0.696, 0.5302], ["O", 0.1708, 0.2565, 0.6376], ["O", 0.5568, 0.2895, 0.7878], ["O", 0.6002, 0.5792, 0.7443], ["Tm", 0.7708, 0.183, 0.5321], ["O", 0.0822, 0.8344, 0.5764], ["O", 0.9035, 0.1497, 0.7215], ["O", 0.6752, 0.8404, 0.6789], ["Tm", 0.5588, 0.7464, 0.3868], ["O", 0.7981, 0.6203, 0.668], ["O", 0.3836, 0.8006, 0.6341], ["Tm", 0.7201, 0.4662, 0.7455], ["Tm", 0.4635, 0.2029, 0.264], ["O", 0.8262, 0.394, 0.6989], ["O", 0.451, 0.8629, 0.3708], ["O", 0.1097, 0.8585, 0.3546], ["Tm", 0.0921, 0.5026, 0.2555], ["O", 0.3196, 0.981, 0.2599], ["O", 0.463, 0.5394, 0.3481], ["Tm", 0.2277, 0.4565, 0.5956], ["Tm", 0.5349, 0.4066, 0.3815], ["O", 0.8725, 0.7165, 0.2987], ["Tm", 0.0886, 0.8217, 0.267], ["Tm", 0.8147, 0.8818, 0.2714], ["O", 0.9618, 0.1211, 0.3107], ["O", 0.5752, 0.0802, 0.6907], ["O", 0.1461, 0.5828, 0.5589], ["O", 0.9083, 0.0986, 0.5074], ["Tm", 0.4683, 0.8783, 0.4959], ["Tm", 0.565, 0.7742, 0.6044], ["O", 0.3266, 0.0273, 0.4352], ["Tm", 0.379, 0.2779, 0.822], ["O", 0.0113, 0.9392, 0.7565], ["Tm", 0.8702, 0.7461, 0.6028], ["Tm", 0.8996, 0.3847, 0.3921], ["Tm", 0.1634, 0.7169, 0.6197], ["O", 0.1967, 0.7062, 0.2906], ["O", 0.6172, 0.9773, 0.5627], ["O", 0.7711, 0.8544, 0.355], ["Tm", 0.4381, 0.1491, 0.7214], ["Tm", 0.2324, 0.4323, 0.373], ["O", 0.4543, 0.1849, 0.3491], ["Tm", 0.3194, 0.6999, 0.711], ["O", 0.5476, 0.3891, 0.47], ["O", 0.2162, 0.1078, 0.5209], ["Tm", 0.2271, 0.0779, 0.3793], ["Tm", 0.1646, 0.0616, 0.6039], ["Tm", 0.0729, 0.1156, 0.7102], ["O", 0.7319, 0.7787, 0.5581], ["Tm", 0.8022, 0.8737, 0.4872], ["Tm", 0.6764, 0.9868, 0.7302], ["O", 0.3387, 0.5373, 0.7464], ["O", 0.9, 0.4222, 0.4754], ["O", 0.3092, 0.9978, 0.7884], ["O", 0.0288, 0.9724, 0.2417], ["O", 0.8823, 0.6579, 0.777], ["O", 0.9338, 0.7533, 0.4687], ["O", 0.2323, 0.4002, 0.5127], ["O", 0.0286, 0.2813, 0.4133], ["Tm", 0.4183, 0.4365, 0.6949], ["Tm", 0.813, 0.1864, 0.2738], ["O", 0.9879, 0.2926, 0.2235], ["Tm", 0.1467, 0.5399, 0.48], ["O", 0.1592, 0.7533, 0.7063], ["O", 0.6584, 0.6621, 0.442], ["O", 0.6835, 0.2805, 0.2392], ["Tm", 0.105, 0.1953, 0.2451], ["Tm", 0.4832, 0.0288, 0.6137], ["O", 0.2891, 0.2383, 0.7432], ["O", 0.433, 0.5506, 0.6249], ["Tm", 0.1593, 0.8822, 0.4961], ["O", 0.7305, 0.8598, 0.7911], ["O", 0.0179, 0.0074, 0.4204], ["Tm", 0.7818, 0.5309, 0.4835], ["O", 0.7776, 0.5072, 0.3822], ["O", 0.5997, 0.7024, 0.2457], ["O", 0.6647, 0.9213, 0.4431], ["O", 0.4452, 0.4915, 0.8528], ["O", 0.5891, 0.229, 0.57], ["Tm", 0.4412, 0.494, 0.2673], ["Tm", 0.8103, 0.7755, 0.723], ["Tm", 0.7248, 0.3965, 0.6251], ["Tm", 0.2307, 0.7557, 0.3727], ["O", 0.286, 0.1674, 0.886], ["Tm", 0.0936, 0.814, 0.7712], ["Tm", 0.4498, 0.1766, 0.5047], ["O", 0.3598, 0.5923, 0.4312], ["O", 0.1135, 0.5426, 0.3903], ["H", 0.7064, 0.2889, 0.2022], ["H", 0.5848, 0.7799, 0.2356], ["H", 0.3485, 0.912, 0.2659], ["H", 0.9394, 0.5996, 0.1909], ["H", 0.2436, 0.1069, 0.9152], ["H", 0.426, 0.4874, 0.8897], ["H", 0.8169, 0.8993, 0.8105], ["H", 0.3758, 0.979, 0.8056]]}, "structure_after_r2scan": {"lattice_angstrom": [[11.0, 0.0, 0.0], [-5.5, 9.526, 0.0], [0.0, 0.0, 25.534]], "sites_fractional": [["Mo", 0.163, 0.7078, 0.0573], ["S", 0.8291, 0.3735, 0.9964], ["S", 0.8295, 0.374, 0.1185], ["Mo", 0.3286, 0.0406, 0.0575], ["S", 0.9958, 0.7082, 0.996], ["S", 0.9965, 0.7107, 0.1168], ["Mo", 0.1633, 0.2078, 0.0566], ["S", 0.8276, 0.8736, 0.9961], ["S", 0.8285, 0.8746, 0.1191], ["Mo", 0.3292, 0.5412, 0.0577], ["S", 0.9956, 0.2073, 0.9959], ["S", 0.9962, 0.205, 0.1176], ["Mo", 0.496, 0.8748, 0.0575], ["S", 0.1623, 0.5402, 0.9966], ["S", 0.1621, 0.5408, 0.1194], ["Mo", 0.4956, 0.3744, 0.0577], ["S", 0.1618, 0.0402, 0.9964], ["S", 0.1624, 0.0417, 0.1186], ["Mo", 0.6622, 0.7073, 0.0579], ["S", 0.3303, 0.3754, 0.9959], ["S", 0.3288, 0.3748, 0.1186], ["Mo", 0.8284, 0.0403, 0.0572], ["S", 0.4959, 0.7076, 0.9965], ["S", 0.4957, 0.7083, 0.1188], ["Mo", 0.6619, 0.2071, 0.0577], ["S", 0.3292, 0.8743, 0.9962], ["S", 0.329, 0.874, 0.1188], ["Mo", 0.8286, 0.5406, 0.0572], ["S", 0.4953, 0.2076, 0.9965], ["S", 0.4945, 0.2069, 0.119], ["Mo", 0.995, 0.8757, 0.0572], ["S", 0.6619, 0.5406, 0.9964], ["S", 0.6627, 0.5406, 0.1191], ["Mo", 0.996, 0.3733, 0.0578], ["S", 0.6619, 0.0412, 0.9962], ["S", 0.6626, 0.0409, 0.119], ["Tm", 0.5246, 0.6559, 0.8014], ["Tm", 0.4526, 0.5258, 0.4886], ["O", 0.9197, 0.4064, 0.3066], ["O", 0.2354, 0.7481, 0.4643], ["O", 0.221, 0.4161, 0.2886], ["O", 0.7094, 0.9779, 0.2433], ["O", 0.1524, 0.5165, 0.6637], ["O", 0.9858, 0.9339, 0.6569], ["O", 0.2941, 0.2847, 0.4095], ["Tm", 0.5381, 0.0672, 0.3928], ["O", 0.8004, 0.5402, 0.5661], ["O", 0.322, 0.0551, 0.6514], ["O", 0.8632, 0.2868, 0.6027], ["Tm", 0.9636, 0.3146, 0.675], ["O", 0.577, 0.4167, 0.2936], ["Tm", 0.7937, 0.4979, 0.2892], ["O", 0.5983, 0.1172, 0.4713], ["O", 0.7463, 0.1634, 0.36], ["O", 0.3303, 0.27, 0.2397], ["Tm", 0.8875, 0.7538, 0.3838], ["Tm", 0.1124, 0.191, 0.4772], ["O", 0.3598, 0.9534, 0.5414], ["Tm", 0.8656, 0.062, 0.3882], ["O", 0.9666, 0.596, 0.2254], ["O", 0.5616, 0.3395, 0.6841], ["O", 0.4852, 0.8182, 0.7711], ["O", 0.4491, 0.6801, 0.5337], ["O", 0.1643, 0.2483, 0.6403], ["O", 0.5673, 0.2822, 0.7916], ["O", 0.6146, 0.574, 0.75], ["Tm", 0.7689, 0.1737, 0.5336], ["O", 0.0835, 0.8289, 0.5794], ["O", 0.9098, 0.1375, 0.726], ["O", 0.6795, 0.8295, 0.6824], ["Tm", 0.5562, 0.7407, 0.3866], ["O", 0.8087, 0.6107, 0.6719], ["O", 0.3851, 0.7923, 0.6349], ["Tm", 0.7345, 0.4592, 0.7493], ["Tm", 0.4625, 0.1991, 0.2641], ["O", 0.8356, 0.3825, 0.7012], ["O", 0.4498, 0.8584, 0.3698], ["O", 0.11, 0.8552, 0.3539], ["Tm", 0.0927, 0.4981, 0.257], ["O", 0.3223, 0.9756, 0.256], ["O", 0.4598, 0.5319, 0.3482], ["Tm", 0.2358, 0.4559, 0.5986], ["Tm", 0.5364, 0.4042, 0.3831], ["O", 0.8739, 0.7137, 0.298], ["Tm", 0.0905, 0.8172, 0.2676], ["Tm", 0.8171, 0.8786, 0.2709], ["O", 0.9522, 0.109, 0.3093], ["O", 0.5775, 0.067, 0.6928], ["O", 0.1494, 0.5798, 0.5621], ["O", 0.9043, 0.087, 0.5061], ["Tm", 0.4657, 0.8636, 0.4981], ["Tm", 0.5688, 0.7682, 0.6077], ["O", 0.3258, 0.0167, 0.4355], ["Tm", 0.3896, 0.2683, 0.8248], ["O", 0.0238, 0.9335, 0.7627], ["Tm", 0.8707, 0.7377, 0.6059], ["Tm", 0.8979, 0.3777, 0.3924], ["Tm", 0.1623, 0.7086, 0.6256], ["O", 0.1964, 0.7014, 0.2917], ["O", 0.6164, 0.9666, 0.5638], ["O", 0.7687, 0.8482, 0.3541], ["Tm", 0.4453, 0.1404, 0.7244], ["Tm", 0.2306, 0.4271, 0.375], ["O", 0.4501, 0.1809, 0.3492], ["Tm", 0.3337, 0.6892, 0.7128], ["O", 0.5492, 0.3811, 0.4713], ["O", 0.2155, 0.0987, 0.5221], ["Tm", 0.2262, 0.0728, 0.3818], ["Tm", 0.1654, 0.0548, 0.607], ["Tm", 0.0828, 0.1085, 0.7154], ["O", 0.7322, 0.7689, 0.5595], ["Tm", 0.7996, 0.8617, 0.4883], ["Tm", 0.683, 0.9785, 0.734], ["O", 0.3511, 0.5299, 0.7536], ["O", 0.8993, 0.4156, 0.4761], ["O", 0.3179, 0.0109, 0.7998], ["O", 0.031, 0.9686, 0.2397], ["O", 0.8977, 0.6531, 0.7808], ["O", 0.9314, 0.7453, 0.4698], ["O", 0.2291, 0.3937, 0.5139], ["O", 0.0268, 0.273, 0.4137], ["Tm", 0.4331, 0.434, 0.7011], ["Tm", 0.8097, 0.1782, 0.273], ["O", 0.9893, 0.2877, 0.2219], ["Tm", 0.1411, 0.5305, 0.4838], ["O", 0.1815, 0.7556, 0.713], ["O", 0.6564, 0.6504, 0.4394], ["O", 0.6817, 0.2759, 0.2377], ["Tm", 0.1065, 0.1928, 0.2469], ["Tm", 0.4838, 0.0194, 0.6156], ["O", 0.3011, 0.2335, 0.7466], ["O", 0.4345, 0.5507, 0.6341], ["Tm", 0.1581, 0.8733, 0.4993], ["O", 0.7422, 0.8538, 0.7946], ["O", 0.0147, 0.998, 0.4208], ["Tm", 0.7811, 0.5235, 0.4865], ["O", 0.7782, 0.5008, 0.3798], ["O", 0.6, 0.6957, 0.2414], ["O", 0.6604, 0.9104, 0.4436], ["O", 0.4588, 0.4822, 0.8584], ["O", 0.5935, 0.2208, 0.5714], ["Tm", 0.4417, 0.4905, 0.2676], ["Tm", 0.8235, 0.7707, 0.7265], ["Tm", 0.7327, 0.3876, 0.6282], ["Tm", 0.2299, 0.7523, 0.3759], ["O", 0.3035, 0.1864, 0.8989], ["Tm", 0.1083, 0.8092, 0.778], ["Tm", 0.4515, 0.1687, 0.5069], ["O", 0.3599, 0.5912, 0.4318], ["O", 0.111, 0.5357, 0.3903], ["H", 0.7081, 0.2848, 0.2011], ["H", 0.5901, 0.776, 0.2307], ["H", 0.3492, 0.9059, 0.2642], ["H", 0.9373, 0.5973, 0.19], ["H", 0.2432, 0.0898, 0.9079], ["H", 0.4272, 0.465, 0.8942], ["H", 0.8313, 0.8968, 0.8125], ["H", 0.3863, 0.9899, 0.8147]]}, "definitions": "The barrier for holes is the channel's valence edge less the insulator's, and that for electrons is the insulator's conduction edge less the channel's. By our own rule, the glass's valence edge passes over one filled level for every 20 anions, which in oxides usually puts it 0.2 to 0.7 eV under the highest, and with nitrogen can put it further. Its conduction edge passes over up to as many empty levels that are spread over fewer than ten atoms.", "run_times": ["r²SCAN and HSE06 on the channel in our DFT code, 2 runs (3 to 12 atoms): 8 to 30 s each on 16 vCPUs (AMD EPYC, Intel Xeon).", "melt, quench and vibrations of the glass with PET-MAD, 6 runs (100 atoms): 1,040 to 2,305 s each on 4 vCPUs (AMD EPYC, Intel Xeon).", "r²SCAN relaxation of the glass in our DFT code, 6 runs (100 atoms): 101 to 878 s each on 16 vCPUs (AMD EPYC, Intel Xeon).", "levels of the glass in our DFT code, once with HSE06 and twice with dielectric-dependent PBE0, 6 runs (100 atoms): 205 to 472 s each on 16 vCPUs (AMD EPYC, Intel Xeon).", "melt and quench of the film with PET-MAD, 16 runs (122 atoms): 722 to 2,474 s each on 4 vCPUs (AMD EPYC, Intel Xeon).", "relaxation of the sheet on the film with PET-MAD and D3, 16 runs (158 atoms): 366 to 921 s each on 4 vCPUs (AMD EPYC).", "r²SCAN+rVV10 relaxation of the stack in our DFT code, 16 runs (158 atoms): 73 to 253 s each on 16 vCPUs (AMD EPYC, Intel Xeon)."]}